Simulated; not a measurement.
{"formula": "CdAsP", "space_group": "I2_12_12_1", "property": "piezoelectric response", "method": {"name": "r²SCAN, from the Berry phases and stresses of strained cells, the Born charges and the vibrations at Γ, at 0 K", "program": "dft", "known_error": "In our tests of r²SCAN on three crystals like wurtzite, d₃₃ was 2 to 20% from the measured one, and a soft crystal's coefficients, or those whose electrons' and atoms' parts largely cancel, can be much further off."}, "notes": ["The coefficients are the independent ones of one domain, in Voigt's notation, with x along a and y in the plane of a and b. e is for a held strain, and d for a free crystal."], "structure": {"cell": {"a": 4.594, "b": 7.627, "c": 8.175}, "sites": [["Cd", "4a", 0.1351, 0, 0.25], ["As", "4b", 0.25, 0.5579, 0], ["P", "4c", 0, 0.25, 0.6711]], "relaxed_in": "r²SCAN", "starting_structure": "a calculated one from the Materials Project"}, "values": {"largest_longitudinal_e_C_per_m2": 0.16, "largest_longitudinal_d_pC_per_N": 2.5, "largest_shear_d_pC_per_N": 13.7, "size_of_hydrostatic_d_pC_per_N": 0.0, "largest_longitudinal_g_mV_m_per_N": 17.8, "largest_thickness_coupling_k2_percent": 0.2, "largest_shear_thickness_coupling_k2_percent": 1.4, "largest_clamped_film_e31f_C_per_m2": 0.45, "largest_harvesting_figure_GPa": 1.4, "e_C_per_m2": {"e14": 0.09, "e25": -0.13, "e36": 0.45}, "d_pC_per_N": {"d14": 2.3, "d25": -3.1, "d36": 13.7}, "elastic_constants_GPa": {"C11": 101, "C12": 31.1, "C13": 39.6, "C22": 52.6, "C23": 41.1, "C33": 64.3, "C44": 37.8, "C55": 40.4, "C66": 33.2}}, "ground_state": {"method": "r²SCAN", "program": "dft", "energy_above_hull_meV_per_atom": 30, "magnetic_order": "none"}, "notes_on_the_results": {"notes": ["The longitudinal e is largest in size along (x, y, z) = (0.58, 0.58, 0.58), at +0.16 C/m². Of that, −0.02 comes from the electrons with the atoms held, and +0.18 from the atoms' shifts, to which the vibration at 198 cm⁻¹ (92% As, by kinetic energy) gives +0.10.", "A plate's most nearly longitudinal thickness vibration has a coupling k² of up to 0.2%, with the plate's normal along (x, y, z) = (0.51, 0.57, 0.64). Along it, the static permittivity with the cell held is 15.6, and the stiffness against stretching is 97 GPa. A shear thickness vibration's k² is up to 1.4%, with the normal along (x, y, z) = (0.72, 0.00, 0.69). Its motion is along (x, y, z) = (0.00, 1.00, 0.00), with an e of 0.27 C/m² in size and a stiffness at zero field of 35.4 GPa. The static permittivity along that normal is 16.8.", "In a film that its substrate holds in the plane, the transverse coefficient e₃₁,f, which is the charge on its faces for a stretch in the plane, is up to 0.45 C/m² in size, with the film's normal along c. With that normal, e₃₁,f is −0.45 C/m² for a stretch along (x, y, z) = (0.71, −0.71, 0.00), against +0.45 for one across that. Of the −0.45, +0.02 comes from the electrons with the atoms held, and −0.47 from the atoms' shifts, to which the vibration at 198 cm⁻¹ (92% As, by kinetic energy) gives −0.25. The harvesting figure e₃₁,f²/ε is up to 1.4 GPa, with the normal along c, where the film's relative permittivity is 17.0.", "In size, the largest longitudinal d is 2.5 pC/N, along (x, y, z) = (0.58, 0.58, 0.58). The largest voltage coefficient g of a plate with electrodes on its faces, which is d over the free crystal's permittivity, both along its normal, is 17.8 mV m/N, along (x, y, z) = (0.56, 0.61, 0.55). The largest shear coefficient of any cut is 13.7 pC/N in size, with the field along c, and the shear in the plane normal to the field. The crystal isn't polar, so an equal pressure on all sides gives no polarisation.", "The remaining notes are on the crystal's structure and ground state.", "At its size, the gap in r²SCAN is typically 20 to 40% too narrow, by our tests, and can be under half the real one."]}, "run_times": {"this_property": ["r²SCAN DFPT Γ-point phonons, permittivity and Born charges with their ground state (6 atoms, 160 k-points, 640-point k-mesh for the density and further k-points of its own for the field's response): 50 s on 16 vCPUs (AMD EPYC).", "r²SCAN single point with Berry-phase polarisation, 7 runs (6 atoms, 7×7×7 k-mesh): 33 to 52 s each on 4 vCPUs (AMD EPYC), summing to 5.3 min.", "Together these used 34 vCPU-minutes."]}}